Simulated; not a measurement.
{"fragment": "BO", "formula": "BO", "face": "Mo(110)", "about": "Part of a network of reactions for the thermal atomic layer deposition of Mo on itself. The slab was cut from the crystal at rev-vdW-DF2's lattice (a = 3.149 Å), and is 6.7 Å thick, with its lowest 50% of atoms held. In rev-vdW-DF2's tests of this slab with Cl, CO and an adatom, a finer k-mesh than the energies' moved an energy of adsorption by up to 0.03 eV (1.5%), a wider cell (where the site was the same) by 0.02 eV (0.8%), and more held layers by 0.02 eV (0.9%), where the percentages are of those energies' mean size. ", "method": "Plane-wave PAW DFT. rev-vdW-DF2 made the structures and vibrations, from starts that learned potentials proposed, and r²SCAN+rVV10, optB88-vdW and RPBE are single points on those structures. optB88-vdW is close kin to rev-vdW-DF2, so their agreement shows little, and RPBE has no dispersion, so it binds large fragments too weakly. A star marks what is adsorbed. Each fragment is alone in its cell on a clean face, where a film that grows is crowded and rough. Energies are electronic, with no zero-point energy unless they say so. The slab is Mo64, with its lowest 32 atoms held, in a cell of 1.12 nm² by 22.5 Å, with a dipole correction. Its k-mesh is 2×2 shifted for structures and 3×3 for energies, which are extrapolated from a Gaussian smearing of 0.2 eV. Each energy had a search for lower electronic states. rev-vdW-DF2's also tested for a magnet, and the other methods have spin only where it found one. Free molecules and solids were relaxed in rev-vdW-DF2 too, in cells and meshes of their own, and each method has one cutoff for them and the slab. Atoms count as bonded within 1.22 times the sum of their covalent radii plus 0.1 Å, and hollows of different stacking aren't told apart. Wavenumbers are with the slab held still, so by the reduced mass the stretch of a bond to one of its atoms is too low, by up to about half where that atom is much the lighter.", "search": "The learned potential PET-MAD relaxed 40 starts, which were made by docking it at random sites. It then tried 16 changes to the lowest. Another learned potential relaxed 48 more starts. DFT relaxed 3 of the proposed structures.", "known_errors": ["Against 9 binding energies of H, O and small molecules on Ru, Rh and Ir, derived from measurements, the mean absolute error was 0.33 eV (29% of the mean size) in rev-vdW-DF2, 0.49 (43%) in r²SCAN+rVV10, 0.33 (29%) in optB88-vdW and 0.29 (25%) in RPBE. In rev-vdW-DF2, all of them were too strong. RPBE's error is mostly that of NH₃ and two alkanes, which it binds too weakly or not at all. In rev-vdW-DF2, 7 differences between them of over 0.2 eV (0.61 on average) were 25% off, and 100% had the right sign. So rev-vdW-DF2 missed our pass mark (0.2 eV and 25%, with differences under 50% off and 85% right in sign). Trends between faces are barely tested. No measured case had a halogen, a precursor or a large ligand, or was on Mo or a compound.", "No measured case had B, Si, P, a bare cluster or a C–C scission, and the error in an energy of formation grows with each atom.", "A random 75 early fragments were searched again, about three times as hard and from another seed. In rev-vdW-DF2 that found a state over 0.1 eV lower (3% of a mean formation energy) in 6 of them, by at most 0.8 eV. The larger ones among them had had about 50 to 65 starts on PET-MAD, where later ones have 112."], "formation_energy_eV": {"reaction": "BH3(g) + H2O(g) → BO* + 2.5 H2(g)", "rev-vdW-DF2": -2.57, "r²SCAN+rVV10": -2.66, "optB88-vdW": -2.54, "RPBE": -1.99, "range": "0.67 eV, 27% of their mean size (0.12 eV without RPBE)", "signs": "agree"}, "in_rev-vdW-DF2": {"bonded": "B to 3 Mo; O to 2 Mo", "bonds_to_the_slab_Å": {"B1–Mo(s)": [2.11, 2.35, 2.43], "O2–Mo(s)": [2.25, 2.28]}, "own_bonds_Å": {"B1–O2": 1.33}, "bader_charge_e": -0.92, "bader_charges_e": {"B1": 0.49, "O2": -1.42}, "work_function_eV": {"clean": 4.84, "with_it": 4.97}, "d_band_centre_of_the_bonded_atoms_when_clean_eV": -0.21, "largest_move_of_a_slab_atom_Å": 0.12, "wavenumbers_cm-1": "198 253 261 370 481 1285", "poses_and_their_eV_above_it_on_the_structures_mesh": [["B to 3 Mo; O to 2 Mo", 0.0], ["B to 3 Mo; O to 3 Mo", 0.02], ["B to 4 Mo; O to 1 Mo", 0.16]], "structure_Å": "B1 0.00 0.00 1.47; O2 -1.21 -0.41 1.84; Mo(s) -0.78 -1.68 0.03; Mo(s) -1.77 0.96 0.10; Mo(s) 1.08 1.04 -0.01"}, "run_times": ["a search for a fragment's poses with the learned potential PET-MAD (66 atoms): 110 s on 16 vCPUs (AMD EPYC).", "relaxations with a learned potential, and not DFT (66 atoms): 3 s on one shared H100.", "rev-vdW-DF2 relaxation of a slab, 4 runs (64 to 66 atoms): 29 to 143 s each on 16 vCPUs (AMD EPYC).", "rev-vdW-DF2 single point on a slab, with a search for lower electronic states, 4 runs (64 to 66 atoms): 19 to 382 s each on 16 vCPUs (AMD EPYC, Intel Xeon).", "r²SCAN+rVV10 single point on a slab, with a search for lower electronic states, 2 runs (64 to 66 atoms): 123 to 190 s each on 16 vCPUs (AMD EPYC).", "optB88-vdW single point on a slab, with a search for lower electronic states, 2 runs (64 to 66 atoms): 37 to 98 s each on 16 vCPUs (AMD EPYC).", "RPBE single point on a slab, with a search for lower electronic states, 2 runs (64 to 66 atoms): 32 to 68 s each on 16 vCPUs (AMD EPYC).", "rev-vdW-DF2 force constants of an adsorbate by finite differences in the DFT code (66 atoms): 286 s on 16 vCPUs (AMD EPYC)."]}